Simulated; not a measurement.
{"series": "recombinative desorption, as the reaction changes (crystal: Al₀.₂₅Ga₀.₇₅N; face: (10-10); cover of the other sites: none; site: two bonded surface atoms)", "what_changes": "the reaction", "about": "These values are gathered from the members' own records, and the series may have further members that aren't given here. A pair of members is compared in the methods that have both. The methods disagree on it if two put it in opposite orders, each by more than any stated margin, and it's otherwise too close to tell if one is within that margin. Signs are counted likewise. A percentage is null where the mean size is within the margin. Agreement between methods doesn't show that they're right.", "quantities": [{"quantity": "the barrier from the lowest earlier minimum on the surface to the saddle, in eV", "methods_and_checks": ["Plane-wave PAW DFT on slabs in the DFT code, with no zero-point terms. A learned potential proposed the structures, r²SCAN+rVV10 converged them, and any other method is a single point on those. This sort of step missed our check against measurements. Against 6 measured barriers to the desorption of H₂ from Si, Ge and diamond, and of HCl and HBr from Ge, with zero-point terms added and the lowest of our mechanisms for each, r²SCAN+rVV10 was off by 0.33 eV on average (15% of their mean size), and too high in 4. On the same structures the error was 0.34 eV (15%) in HSE06-D3(BJ), 0.43 eV (19%) in rev-vdW-DF2, 0.49 eV (21%) in RPBE. Of 8 differences over 0.3 eV between those cases, r²SCAN+rVV10 had the right sign in 8, and was off by 0.63 eV (39%) on average. Most of the references rest on desorption peaks with an assumed prefactor, and are uncertain by about 15%. The largest misses, on diamond, are each for one mechanism. RPBE has no dispersion term, so can put a state that dispersion binds, as it does a large adsorbed molecule, far too high. The methods' agreement is therefore also counted without it."], "members": [{"member": "CH₃* + H* → CH₄(g), at two bonded surface atoms (Ga–CH₃ and N–H)", "r²SCAN+rVV10": 2.4, "HSE06-D3(BJ)": 2.46, "rev-vdW-DF2": 2.34, "RPBE": 2.37, "ωB97M-V": 2.61}, {"member": "H* + H* → H₂(g), at two bonded surface atoms (Ga–H and N–H)", "r²SCAN+rVV10": 2.49, "HSE06-D3(BJ)": 2.54, "rev-vdW-DF2": 2.41, "RPBE": 2.42, "ωB97M-V": 2.69}], "agreement": {"margin": 0.03, "all methods but RPBE": {"on_each_member's_sign": {"agree": 2, "disagree": 0}, "on_each_pair's_order": {"agree": 1, "disagree": 0}}, "all methods": {"on_each_member's_sign": {"agree": 2, "disagree": 0}, "on_each_pair's_order": {"agree": 1, "disagree": 0}}, "HSE06-D3(BJ) against r²SCAN+rVV10": {"on_each_member's_sign": {"agree": 2, "disagree": 0}, "on_each_pair's_order": {"agree": 1, "disagree": 0}, "mean_difference": 0.055, "mean_absolute_difference_as_percent_of_the_mean_size": 2.2, "mean_absolute_difference_in_changes_between_members_as_percent_of_their_mean_size": 11.1}, "rev-vdW-DF2 against r²SCAN+rVV10": {"on_each_member's_sign": {"agree": 2, "disagree": 0}, "on_each_pair's_order": {"agree": 1, "disagree": 0}, "mean_difference": -0.07, "mean_absolute_difference_as_percent_of_the_mean_size": 2.9, "mean_absolute_difference_in_changes_between_members_as_percent_of_their_mean_size": 22.2}, "ωB97M-V against r²SCAN+rVV10": {"on_each_member's_sign": {"agree": 2, "disagree": 0}, "on_each_pair's_order": {"agree": 1, "disagree": 0}, "mean_difference": 0.205, "mean_absolute_difference_as_percent_of_the_mean_size": 8.4, "mean_absolute_difference_in_changes_between_members_as_percent_of_their_mean_size": 11.1}, "RPBE against r²SCAN+rVV10": {"on_each_member's_sign": {"agree": 2, "disagree": 0}, "on_each_pair's_order": {"agree": 1, "disagree": 0}, "mean_difference": -0.05, "mean_absolute_difference_as_percent_of_the_mean_size": 2.0, "mean_absolute_difference_in_changes_between_members_as_percent_of_their_mean_size": 44.4}}}, {"quantity": "the largest rise on the whole way from the reactants to the products, any desorption included, in eV", "methods_and_checks": ["Plane-wave PAW DFT on slabs in the DFT code, with no zero-point terms. A learned potential proposed the structures, r²SCAN+rVV10 converged them, and any other method is a single point on those. This sort of step missed our check against measurements. Against 6 measured barriers to the desorption of H₂ from Si, Ge and diamond, and of HCl and HBr from Ge, with zero-point terms added and the lowest of our mechanisms for each, r²SCAN+rVV10 was off by 0.33 eV on average (15% of their mean size), and too high in 4. On the same structures the error was 0.34 eV (15%) in HSE06-D3(BJ), 0.43 eV (19%) in rev-vdW-DF2, 0.49 eV (21%) in RPBE. Of 8 differences over 0.3 eV between those cases, r²SCAN+rVV10 had the right sign in 8, and was off by 0.63 eV (39%) on average. Most of the references rest on desorption peaks with an assumed prefactor, and are uncertain by about 15%. The largest misses, on diamond, are each for one mechanism. RPBE has no dispersion term, so can put a state that dispersion binds, as it does a large adsorbed molecule, far too high. The methods' agreement is therefore also counted without it."], "members": [{"member": "CH₃* + H* → CH₄(g), at two bonded surface atoms (Ga–CH₃ and N–H)", "r²SCAN+rVV10": 2.4, "HSE06-D3(BJ)": 2.46, "rev-vdW-DF2": 2.34, "RPBE": 2.37, "ωB97M-V": 2.61}, {"member": "H* + H* → H₂(g), at two bonded surface atoms (Ga–H and N–H)", "r²SCAN+rVV10": 2.49, "HSE06-D3(BJ)": 2.54, "rev-vdW-DF2": 2.41, "RPBE": 2.42, "ωB97M-V": 2.69}], "agreement": {"margin": 0.03, "all methods but RPBE": {"on_each_member's_sign": {"agree": 2, "disagree": 0}, "on_each_pair's_order": {"agree": 1, "disagree": 0}}, "all methods": {"on_each_member's_sign": {"agree": 2, "disagree": 0}, "on_each_pair's_order": {"agree": 1, "disagree": 0}}, "HSE06-D3(BJ) against r²SCAN+rVV10": {"on_each_member's_sign": {"agree": 2, "disagree": 0}, "on_each_pair's_order": {"agree": 1, "disagree": 0}, "mean_difference": 0.055, "mean_absolute_difference_as_percent_of_the_mean_size": 2.2, "mean_absolute_difference_in_changes_between_members_as_percent_of_their_mean_size": 11.1}, "rev-vdW-DF2 against r²SCAN+rVV10": {"on_each_member's_sign": {"agree": 2, "disagree": 0}, "on_each_pair's_order": {"agree": 1, "disagree": 0}, "mean_difference": -0.07, "mean_absolute_difference_as_percent_of_the_mean_size": 2.9, "mean_absolute_difference_in_changes_between_members_as_percent_of_their_mean_size": 22.2}, "ωB97M-V against r²SCAN+rVV10": {"on_each_member's_sign": {"agree": 2, "disagree": 0}, "on_each_pair's_order": {"agree": 1, "disagree": 0}, "mean_difference": 0.205, "mean_absolute_difference_as_percent_of_the_mean_size": 8.4, "mean_absolute_difference_in_changes_between_members_as_percent_of_their_mean_size": 11.1}, "RPBE against r²SCAN+rVV10": {"on_each_member's_sign": {"agree": 2, "disagree": 0}, "on_each_pair's_order": {"agree": 1, "disagree": 0}, "mean_difference": -0.05, "mean_absolute_difference_as_percent_of_the_mean_size": 2.0, "mean_absolute_difference_in_changes_between_members_as_percent_of_their_mean_size": 44.4}}}, {"quantity": "the reaction energy, in eV", "methods_and_checks": ["Plane-wave PAW DFT on slabs in the DFT code, with no zero-point terms. A learned potential proposed the structures, r²SCAN+rVV10 converged them, and any other method is a single point on those. This sort of step missed our check against measurements. Against 6 measured barriers to the desorption of H₂ from Si, Ge and diamond, and of HCl and HBr from Ge, with zero-point terms added and the lowest of our mechanisms for each, r²SCAN+rVV10 was off by 0.33 eV on average (15% of their mean size), and too high in 4. On the same structures the error was 0.34 eV (15%) in HSE06-D3(BJ), 0.43 eV (19%) in rev-vdW-DF2, 0.49 eV (21%) in RPBE. Of 8 differences over 0.3 eV between those cases, r²SCAN+rVV10 had the right sign in 8, and was off by 0.63 eV (39%) on average. Most of the references rest on desorption peaks with an assumed prefactor, and are uncertain by about 15%. The largest misses, on diamond, are each for one mechanism. RPBE has no dispersion term, so can put a state that dispersion binds, as it does a large adsorbed molecule, far too high. The methods' agreement is therefore also counted without it."], "members": [{"member": "CH₃* + H* → CH₄(g), at two bonded surface atoms (Ga–CH₃ and N–H)", "r²SCAN+rVV10": 1.69, "HSE06-D3(BJ)": 1.77, "rev-vdW-DF2": 1.53, "RPBE": 1.13, "ωB97M-V": 1.77}, {"member": "H* + H* → H₂(g), at two bonded surface atoms (Ga–H and N–H)", "r²SCAN+rVV10": 1.97, "HSE06-D3(BJ)": 2.05, "rev-vdW-DF2": 1.79, "RPBE": 1.61, "ωB97M-V": 2.05}], "agreement": {"margin": 0.03, "all methods but RPBE": {"on_each_member's_sign": {"agree": 2, "disagree": 0}, "on_each_pair's_order": {"agree": 1, "disagree": 0}}, "all methods": {"on_each_member's_sign": {"agree": 2, "disagree": 0}, "on_each_pair's_order": {"agree": 1, "disagree": 0}}, "HSE06-D3(BJ) against r²SCAN+rVV10": {"on_each_member's_sign": {"agree": 2, "disagree": 0}, "on_each_pair's_order": {"agree": 1, "disagree": 0}, "mean_difference": 0.08, "mean_absolute_difference_as_percent_of_the_mean_size": 4.4, "mean_absolute_difference_in_changes_between_members_as_percent_of_their_mean_size": 0.0}, "rev-vdW-DF2 against r²SCAN+rVV10": {"on_each_member's_sign": {"agree": 2, "disagree": 0}, "on_each_pair's_order": {"agree": 1, "disagree": 0}, "mean_difference": -0.17, "mean_absolute_difference_as_percent_of_the_mean_size": 9.3, "mean_absolute_difference_in_changes_between_members_as_percent_of_their_mean_size": 7.1}, "ωB97M-V against r²SCAN+rVV10": {"on_each_member's_sign": {"agree": 2, "disagree": 0}, "on_each_pair's_order": {"agree": 1, "disagree": 0}, "mean_difference": 0.08, "mean_absolute_difference_as_percent_of_the_mean_size": 4.4, "mean_absolute_difference_in_changes_between_members_as_percent_of_their_mean_size": 0.0}, "RPBE against r²SCAN+rVV10": {"on_each_member's_sign": {"agree": 2, "disagree": 0}, "on_each_pair's_order": {"agree": 1, "disagree": 0}, "mean_difference": -0.46, "mean_absolute_difference_as_percent_of_the_mean_size": 25.1, "mean_absolute_difference_in_changes_between_members_as_percent_of_their_mean_size": 71.4}}}]}